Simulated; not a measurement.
{"series": "Al(CH3)3* + TiBr4* → Al(CH3)3Br* + TiBr3*, on the clean faces of conductors", "what_changes": "the face", "about": "These values are gathered from the members' own records, and the series may have further members that aren't given here. A pair of members is compared in the methods that have both. The methods disagree on it if two put it in opposite orders, each by more than any stated margin, and it's otherwise too close to tell if one is within that margin. Signs are counted likewise. A percentage is null where the mean size is within the margin. Agreement between methods doesn't show that they're right.", "quantities": [{"quantity": "the reaction's energy, in eV", "methods_and_checks": ["Plane-wave PAW DFT. rev-vdW-DF2 made the structures and vibrations, from starts that learned potentials proposed, and r²SCAN+rVV10, optB88-vdW and RPBE are single points on those structures. optB88-vdW is close kin to rev-vdW-DF2, so their agreement shows little, and RPBE has no dispersion, so it binds large fragments too weakly. A star marks what is adsorbed. Each fragment is alone in its cell on a clean face, where a film that grows is crowded and rough. Energies are electronic, with no zero-point energy unless they say so. Against 9 binding energies of H, O and small molecules on Ru, Rh and Ir, derived from measurements, the mean absolute error was 0.33 eV (29% of the mean size) in rev-vdW-DF2, 0.49 (43%) in r²SCAN+rVV10, 0.33 (29%) in optB88-vdW and 0.29 (25%) in RPBE. In rev-vdW-DF2, all of them were too strong. RPBE's error is mostly that of NH₃ and two alkanes, which it binds too weakly or not at all. In rev-vdW-DF2, 7 differences between them of over 0.2 eV (0.61 on average) were 25% off, and 100% had the right sign. So rev-vdW-DF2 missed our pass mark (0.2 eV and 25%, with differences under 50% off and 85% right in sign). Trends between faces are barely tested. No measured case had a halogen, a precursor or a large ligand, or was on Mo or a compound. In all 26 whole reactions that were checked against tabulated enthalpies (of metal halides, carbonyls and RuO₄), all four methods put the way from the gaseous precursor to the film too far uphill, by a mean 1.6 to 1.9 eV a molecule (47% to 57% of the mean size). Their spread doesn't show this error, and how it's shared among the steps is unknown."], "members": [{"member": "Al₃Ti(110)", "note": "TiBr4* has a moment in r²SCAN+rVV10 that differs from rev-vdW-DF2's by over 2 μB, so that energy may include the slab's own magnetism. TiBr4* had the program's warning on its electronic state: unconfirmed state. TiBr3* has a moment in r²SCAN+rVV10 that differs from rev-vdW-DF2's by over 2 μB, so that energy may include the slab's own magnetism. TiBr3* had the program's warning on its electronic state: unconfirmed state.", "rev-vdW-DF2": 0.5, "r²SCAN+rVV10": 0.6, "optB88-vdW": 0.34, "RPBE": 0.09}, {"member": "γ-TiAl(110)", "note": "TiBr3* has a moment, but r²SCAN+rVV10 would make the whole slab a magnet. So that method ran without spin, and its energy includes rev-vdW-DF2's change with spin, of -0.00 eV. TiBr3* has a moment in RPBE that differs from rev-vdW-DF2's by over 2 μB, so that energy may include the slab's own magnetism.", "rev-vdW-DF2": 0.55, "r²SCAN+rVV10": 0.74, "optB88-vdW": 0.42, "RPBE": 0.12}]}, {"quantity": "the barrier, as the rise from the reactants to the highest of them, the top and the products, in eV"}]}